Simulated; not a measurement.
{"formula": "BaB2O4", "space_group": "R-3c", "property": "effective masses", "method": {"name": "r²SCAN without spin–orbit coupling or phonons, as the bare bands' conductivity masses, averaged over each edge's carriers at 300 K", "program": "The DFT code and BoltzTraP2 26.3.1"}, "notes": ["A carrier's mass is the harmonic mean over directions.", "The distance to the next band is the least at one k-point, among the states within 0.1 eV of the edge.", "Coordinates of k are in the reciprocal axes of the conventional cell.", "The remaining notes are on the crystal's structure and ground state.", "The gap in r²SCAN is typically 20 to 30% too narrow, by our tests."], "caution": "Some of these results are doubtful; see the notes after them.", "structure": {"cell": {"a": 7.247, "c": 39.43}, "sites": [["Ba", "6a", 0, 0, 0.25], ["Ba", "12c", 0, 0, 0.1506], ["B", "36f", 0.0346, 0.2115, 0.4621], ["O", "36f", 0.0099, 0.2705, 0.7974], ["O", "36f", 0.0332, 0.205, 0.5388]], "relaxed_in": "r²SCAN", "starting_structure": "a measured one from the Crystallography Open Database"}, "values": {"electron_mass_mₑ": 0.61, "electron_masses_by_direction_mₑ": {"in the ab plane": 0.7, "along c": 0.48}, "electron_density_of_states_mass_mₑ": 0.61, "effective_density_of_conduction_states_at_300_K_per_cm3": 1.2e+19, "conduction_bottom_at": "Γ", "distance_to_the_next_conduction_band_eV": 0.7, "hole_mass_mₑ": 3.3, "hole_masses_by_direction_mₑ": {"in the ab plane": 2.3, "along c": 43}, "hole_density_of_states_mass_mₑ": 8.9, "effective_density_of_valence_states_at_300_K_per_cm3": 6.7e+20, "valence_top_at": "near k = (0.32, 0.33, 0.77)", "distance_to_the_next_valence_band_eV": 0.0}, "ground_state": {"method": "r²SCAN", "program": "dft", "energy_above_hull_meV_per_atom": 0, "magnetic_order": "none"}, "notes_on_the_results": {"on_the_method": {"known_error": "We have no test on bands as narrow as its holes', whose masses depend strongly on the functional, and whose real carriers often hop as small polarons, while in our tests the electrons' masses of 12 semiconductors were 8% off HSE06's."}}, "run_times": {"this_property": ["r²SCAN single point with band energies, 6 runs (42 atoms, 25 k-points): from 8 s (bands at 16 k-points) to 2.1 min (bands at 320 k-points) on 16 vCPUs, summing to 5.7 min.", "r²SCAN single point with band energies (42 atoms, 25 k-points, bands at 1 k-point): 13 s on 4 vCPUs (Intel Xeon).", "BoltzTraP2, band interpolation and Boltzmann transport (42 atoms, 8 bands, 284 irreducible k-points): 6 s on 4 vCPUs (Intel Xeon).", "Together these used 92 vCPU-minutes."]}}